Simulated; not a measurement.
{"formula": "WSe2", "space_group": "P-6m2", "property": "Pockels effect", "method": {"name": "r²SCAN perturbation theory for χ⁽²⁾, the Raman tensors and the Born charges, and r²SCAN+rVV10 finite displacements for the vibrations at Γ, in a clamped cell at 0 K and at low optical frequency", "program": "The DFT code, with our own scripts for combining those by Veithen, Gonze and Ghosez's formula", "known_error": "In our tests on three crystals whose gaps in r²SCAN are under 1.5 eV, CdSe's r was 0.9 times the measured one, GaAs's 1.4 times, and CuCl's had the wrong sign."}, "notes": ["r is in Voigt's notation, with x along a and z along c. Symmetry gives the entries that aren't listed, and all change sign in the inverted crystal.", "Each largest value is over all polarisations of the light and directions of the field. The field's sense, which isn't given, is the one that makes r positive, and its parts' signs follow that.", "A field E changes the refractive index n by −n³rE/2.", "The values leave out spin–orbit coupling.", "The remaining notes are on the crystal's structure and ground state.", "The gap in r²SCAN+rVV10 is typically 20 to 30% too narrow, by our tests.", "With spin–orbit coupling a gap in r²SCAN+rVV10 is usually too narrow, so it needn't be nearer the real one than the gap without."], "caution": "The crystal's structure or ground state is in some doubt; see the notes after the results.", "values": {"largest_r_pm_per_V": 0.46, "largest_n3r_pm_per_V": 22.1, "largest_n3r_over_the_permittivity_along_the_field_pm_per_V": 1.77, "of_the_largest_r": {"light_polarised": "along a", "field": "at θ = 90° from z and φ = 90° from x", "electrons_part_pm_per_V": 0.37, "ions_part_pm_per_V": 0.09, "clamped_permittivity_along_the_field": 13.3, "vibrations_that_give_most": [{"frequency_cm-1": 248, "part_pm_per_V": 0.09, "kinetic_energy": "54% on Se and 46% on W"}]}, "of_the_largest_n3r_over_the_permittivity": {"light_polarised": "along a", "field": "at θ = 45° from z and φ = 90° from x", "refractive_index": 3.624, "r_pm_per_V": 0.33, "electrons_part_pm_per_V": 0.26, "ions_part_pm_per_V": 0.06, "clamped_permittivity_along_the_field": 8.88, "vibrations_that_give_most": [{"frequency_cm-1": 248, "part_pm_per_V": 0.06, "kinetic_energy": "54% on Se and 46% on W"}]}, "r_pm_per_V": {"r22": 0.46}, "electrons_parts_pm_per_V": {"r22": 0.37}, "ions_parts_pm_per_V": {"r22": 0.09}, "refractive_indices_for_light_polarised": {"across c": 3.624, "along c": 2.105}}, "measured": ["Measured on WSe2 (P63/mmc): refractive index 3.99 (at 1550 nm, in the basal plane, spectroscopic ellipsometry).", "Measured on WSe2 (P63/mmc): refractive index 4.5.", "Measured on WSe2 (P63/mmc): refractive index 4.5 (at 589 nm, only one index listed)."], "structure": {"cell": {"a": 3.297, "c": 7.185}, "sites": [["W", "1a", 0, 0, 0], ["Se", "2h", "1/3", "2/3", 0.2319]], "relaxed_in": "r²SCAN+rVV10", "starting_structure": "a calculated one from the Alexandria database"}, "ground_state": {"method": "r²SCAN+rVV10", "program": "dft", "energy_above_hull_meV_per_atom": 27, "magnetic_order": "none"}, "notes_on_the_results": {"notes": ["The electrons' response keeps r²SCAN's own gap, which is about 1.6 eV on its k-mesh, though a mesh can miss the band edges. The cell is clamped, as above its acoustic resonances, so the part that a piezoelectric strain adds is left out.", "The product n³r is largest for about the same light and field as r.", "The remaining notes are on the crystal's structure and ground state.", "In a separate calculation of its elastic constants at 0 K, a strain lowered the structure's energy, so it came out mechanically unstable. These values are for it undistorted.", "The crystal lies 27 meV per atom above another structure of this formula, a measured one (COD 9012193) in space group P6_3/mmc."]}, "run_times": {"this_property": ["r²SCAN DFPT Raman tensors and χ⁽²⁾ with their ground state (3 atoms, 196 k-points, 1,372-point k-mesh for the density and further k-points of its own for the field's response): 42 s on 16 vCPUs (Intel Xeon).", "r²SCAN+rVV10 finite-difference Γ-point phonons with their ground state (3 atoms, 256 k-points): 43 s on 4 vCPUs (Intel Xeon).", "r²SCAN DFPT permittivity and Born charges with their ground state (3 atoms, 256 k-points, 605-point k-mesh for the density and further k-points of its own for the field's response): 34 s on 4 vCPUs (AMD EPYC).", "Together these used 16 vCPU-minutes."]}}